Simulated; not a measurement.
{"formula": "Zr3N4", "space_group": "Pnma", "property": "point defect", "of": {"defect": "Pr on Zr's site", "site": ["Zr", "4c", 0.2308, 0.25, 0.8529]}, "method": {"name": "r²SCAN supercell at one k-point, searched from several starting structures in PBEsol, corrected for its size, and set against HSE06's band edges, with the 4f electrons of Pr held in the core, as many as Pr³⁺ has", "program": "VASP 6.6.1, with our DFT code for the band edges and the permittivity, and pydefect 0.10.1 for the correction", "known_error": "This sort of defect wasn't checked systematically, but donors' levels deeper than 0.1 eV were 0.4 eV from measured ones on average, and anion vacancies' 0.6 eV; any level at which the 4f shell of Pr gains or loses an electron is missing, and so is any charge that needs one; formation energies were 0.5 eV off for Schottky and Frenkel pairs, nearly all in halides, and a like calculation of neutral oxygen vacancies was 0.8 eV off."}, "notes": ["Charges from +1 to −1 were calculated, in a supercell of 84 atoms whose images lie 9.8 Å apart. There, at one mean-value k-point, away from Γ, VASP relaxed nine defect structures with PBEsol, and then, with r²SCAN, the best at each charge that the defect held. A relaxation stops, often at its first step in the second functional, once it is predicted to gain under 4 meV more in the first or 8 meV in the second, and that gain is counted. One that runs out of steps may have up to 50 meV left. The size correction (after Kumagai and Oba) uses a static permittivity of 46 to 70 by axis. Of three sites it is on the one that is lowest at a charge of −1, by 0.38 and 0.81 eV in PBEsol. Its other charges were started only there, and on another site its levels may differ.", "The 4f electrons of Pr are held in the core, so any band edge, level or trapping that they would bring is left out.", "Only the nearest neighbours are listed, so longer bonds may be left out.", "The remaining notes are on the crystal's structure and ground state.", "The gap in r²SCAN is typically 20 to 30% too narrow, by our tests."], "caution": "Some of these results are doubtful; see the notes after them.", "structure": {"cell": {"a": 9.797, "b": 3.282, "c": 10.817}, "sites": [["Zr", "4c", 0.0691, 0.25, 0.1249], ["Zr", "4c", 0.1069, 0.25, 0.5935], ["Zr", "4c", 0.2308, 0.25, 0.8529], ["N", "4c", 0.006, 0.25, 0.7745], ["N", "4c", 0.2624, 0.25, 0.2151], ["N", "4c", 0.3567, 0.25, 0.4819], ["N", "4c", 0.397, 0.25, 0.9723]], "relaxed_in": "r²SCAN", "starting_structure": "a calculated one from the Materials Project"}, "values": {"host_band_gap_eV": 1.98, "stable_charges": [0, -1], "transition_levels": [{"charges": "0/-1", "above_valence_band_eV": 0.0, "below_conduction_band_eV": 1.98, "kind": "shallow acceptor"}], "formation_energy_with_fermi_level_at_valence_band_top_eV": {"0": 2.99, "-1": 2.99}, "formation_energy_with_fermi_level_in_mid_gap_eV": 2.0, "growth_for_these_energies": {"chemical_potentials_from_elements_at_0_K_eV": {"Pr": -3.07, "Zr": -3.16}, "in_equilibrium_with": ["solid Zr₄N₅ from OQMD", "solid PrZr₄N₆ from Alexandria"]}}, "ground_state": {"method": "r²SCAN", "program": "our DFT code", "energy_above_hull_meV_per_atom": 0, "magnetic_order": "none"}, "notes_on_the_results": {"notes": ["Aligned by the mean electrostatic potential, HSE06's valence-band top lies 0.42 eV below r²SCAN's, and its conduction-band bottom 0.15 eV above r²SCAN's, whose gap is 1.41 eV with the supercell's settings. Unless it is said below, a deep level stays put while those edges move, so its depth changes by that edge's shift.", "The level (0/−1) is shallow: no deeper state of its hole was found by a search that began in PBEsol, and a hydrogen-like model with a calculated band mass of 0.7 free-electron masses binds it by under 0.01 eV.", "At a charge of −1, it has 7 N at 2.25 to 2.70 Å, where Zr had 6 N at 2.08 to 2.36 Å.", "By these energies the crystal can't form from N₂ at 1000 K and 1 bar (−1.03 eV for N), so the growth that needs the least of that gas is taken, whether or not it is the best.", "With the Fermi level at the valence-band top, the formation energy is 4.63 eV at a charge of +1. By these runs that charge is never stable, and in a larger cell the defect may not keep it."]}, "run_times": {"this_property": ["Our DFT code, r²SCAN single point (28 atoms, 32 k-points): 14 s on 4 vCPUs (AMD EPYC).", "Our DFT code, HSE06 single point with band energies (28 atoms, 48 k-points, bands at 1 k-point): 4.0 min on 16 vCPUs (AMD EPYC).", "Our DFT code, r²SCAN single point with band energies (28 atoms, 81 k-points, bands at 4 k-points): 9 s on 16 vCPUs (AMD EPYC).", "Our DFT code, r²SCAN DFPT Γ-point phonons, permittivity and Born charges with their ground state (28 atoms, 84 k-points, further k-points of its own for the field's response): 3.0 min on 16 vCPUs (AMD EPYC).", "pydefect, finite-size charge corrections, 10 runs: 2 to 3 s each on 4 vCPUs (AMD EPYC), summing to 25 s.", "Its runs, timed or not, include those on the perfect crystal, and any on an element, but not those behind its hull of competing phases."]}}